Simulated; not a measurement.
{"formula": "Ca2Cu2Ga", "space_group": "C2/c", "property": "relaxed structure and formation energy", "method": {"name": "r²SCAN", "program": "dft", "known_error": "On alloys and other crystals with few anions or none in our tests, it missed measured formation enthalpies by 0.05 eV per atom and volumes by 1.5% on average. Its competing phases and elements may have used any of our builds. Put on one zero, their energies agreed within 0.13 meV per atom in nine of ten, but about one magnetic run in fifty ended in another state."}, "notes": ["A learned potential took the relaxation's first steps, and DFT finished it. No distortion of lower symmetry was looked for, except any that an order of spins or orbitals brings, so the crystal may be unstable against one.", "The hull is built from a list of measured and predicted phases of these elements, in the same method. Most of those were relaxed by a learned potential and then loosely by DFT, which in a few left the potential's cell as it was.", "In our tests the cohesive energies of 22 transition metals missed by 0.4 eV per atom on average, and a compound carries its elements' errors in proportion.", "The states at the Fermi level are averaged over about 0.1 eV.", "The formation energy is relative to fcc Ca, fcc Cu and α-Ga."], "structure": {"cell": {"a": 9.431, "b": 5.608, "c": 7.922, "beta": 102.31}, "sites": [["Ca", "8f", 0.1517, 0.1303, 0.1526], ["Cu", "8f", 0.1285, 0.3684, 0.5], ["Ga", "4e", 0, 0.631, 0.25]], "relaxed_in": "r²SCAN", "before_relaxation": {"source": "a calculated one from the Alexandria database", "space_group": "C2/c", "cell": {"a": 9.528, "b": 5.627, "c": 8.03, "beta": 102.64}, "sites": [["Ca", "8f", 0.1513, 0.1336, 0.1521], ["Cu", "8f", 0.1301, 0.3661, 0.5007], ["Ga", "4e", 0, 0.6352, 0.25]]}}, "values": {"formation_energy_eV_per_atom": -0.285, "energy_above_hull_meV_per_atom": 12, "cohesive_energy_eV_per_atom": 3.24, "band_gap_eV": 0.0, "states_at_fermi_level_per_eV_per_atom": 0.57, "unenhanced_sommerfeld_coefficient_mJ_per_K2_per_mol_of_atoms": 1.33, "density_g_per_cm3": 4.49, "volume_Å3_per_atom": 20.47, "magnetic_order": "none", "dimensions_of_bonding": 3, "is_polar": false, "nearest_neighbours_Å": {"Cu–Ga": 2.53, "Ca–Cu": 2.98}, "neighbours": {"Ca": "6 Cu at 2.98 to 3.11 Å, 4 Ga at 3.21 to 3.47 Å and 5 Ca (3 at 3.53, 1 at 3.60 and 1 at 3.64 Å)", "Cu": "2 Ga at 2.53 and 2.56 Å, 2 Cu at 2.65 and 2.84 Å and 6 Ca at 2.98 to 3.11 Å", "Ga": "4 Cu (2 at 2.53 and 2 at 2.56 Å) and 8 Ca at 3.21 to 3.47 Å [distorted icosahedron]"}, "lowest_mixture_of_other_formulas": [{"formula": "Ca3Cu2Ga2", "space_group": "Pbcm", "share_of_atoms": 0.531, "formation_energy_eV_per_atom": -0.366, "structure_is_by_analogy": true}, {"formula": "CaCu5", "space_group": "P6/mmm", "share_of_atoms": 0.298, "formation_energy_eV_per_atom": -0.115, "structure_is_from": "the Materials Project"}, {"formula": "Ca28Ga11", "space_group": "Imm2", "share_of_atoms": 0.171, "formation_energy_eV_per_atom": -0.362, "structure_is_from": "the Materials Project"}], "energy_above_that_mixture_meV_per_atom": 5}, "notes_on_the_results": {"notes": ["The crystal lies 12 meV per atom above another structure of this formula, one from the Materials Project in space group Immm. That structure has a formation energy of −0.297 eV per atom and 20.5 Å³ per atom, and is listed with 5 atoms in its primitive cell. On its own mesh of k-points, that structure's gap is zero in r²SCAN. The Materials Project or the COD lists a sample in that space group.", "No lower state came from starting with parallel or opposed spins."]}, "run_times": {"relaxation_and_ground_state": ["The learned potential PET-MAD, first guess at the structure, which DFT may not use (10 atoms): 10 s on 4 vCPUs (AMD EPYC).", "r²SCAN single point, 2 runs (10 atoms): 22 s (48 k-points, spin-polarised) and 22 s (192 k-points, light settings) on 4 vCPUs (AMD EPYC).", "r²SCAN single point, 9 runs: from 10 s (10 atoms, 192 k-points, spin-polarised, light settings) to 19 s (20 atoms, 96 k-points, spin-polarised, light settings) on 16 vCPUs (AMD EPYC), summing to 2.4 min.", "r²SCAN relaxation, 2 runs (10 atoms, 5 steps): 15 s (196 k-points) and 30 s (405 k-points) on 16 vCPUs (AMD EPYC).", "r²SCAN single point with band energies (10 atoms, 245 k-points, bands at 297 k-points): 18 s on 16 vCPUs (AMD EPYC).", "Together these used 59 vCPU-minutes."]}}